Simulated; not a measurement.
{"formula": "Y5Co2In2", "space_group": "P-1", "property": "relaxed structure and formation energy", "method": {"name": "r²SCAN", "program": "dft", "known_error": "On magnetic metals in our tests, it missed measured formation enthalpies by 0.08 eV per atom and volumes by 2% on average. Its competing phases and elements may have used any of our builds. Put on one zero, their energies agreed within 0.13 meV per atom in nine of ten, but about one magnetic run in fifty ended in another state."}, "notes": ["A learned potential took the relaxation's first steps, and DFT finished it. No distortion of lower symmetry was looked for, except any that an order of spins or orbitals brings, so the crystal may be unstable against one.", "The hull is built from a list of measured and predicted phases of these elements, in the same method. Most of those were relaxed by a learned potential and then loosely by DFT, which in a few left the potential's cell as it was.", "In our tests the cohesive energies of 22 transition metals missed by 0.4 eV per atom on average, and a compound carries its elements' errors in proportion.", "The states at the Fermi level are averaged over about 0.1 eV.", "A label such as Y1 counts that element's sites, in the structure's order.", "The formation energy is relative to hcp Y (ferromagnetic in r²SCAN, unlike the real metal; the moments lower that metal by about 40 meV per Y atom), ferromagnetic fcc Co (lower in r²SCAN than its usual form) and tetragonal In.", "Our list of phases has no other structure of this formula, so none was compared.", "r²SCAN puts the magnetic metals Cr, Fe and Co too low in energy beside many of their compounds, so one that has been made can seem unstable, most of all where that element is among its competing phases. In our tests, the formation energies of CoSb, Co₂P, Zr₂Co, HfCo₂, FeGe, FeSi and Cr₃Si lay about 0.1 to 0.2 eV per atom above measured ones, but those of Pt's alloys with Cr or Fe (CrPt₃, FePt, FePt₃ and Fe₃Pt) lay about as far below.", "r²SCAN can give a metal moments that are too large, or that the real one lacks, and can choose the wrong order."], "structure": {"cell": {"a": 7.359, "b": 7.491, "c": 8.687, "alpha": 109.73, "beta": 90.16, "gamma": 90.44}, "sites": [["Y", "1a", 0, 0, 0], ["Y", "1e", 0.5, 0.5, 0], ["Y", "2i", 0.1732, 0.2355, 0.7777], ["Y", "2i", 0.1755, 0.4255, 0.2622], ["Y", "2i", 0.3248, 0.7352, 0.7759], ["Y", "2i", 0.3264, 0.9222, 0.262], ["Co", "2i", 0.1069, 0.6073, 0.0037], ["Co", "2i", 0.3943, 0.1072, 0.0019], ["In", "2i", 0.033, 0.8224, 0.5493], ["In", "2i", 0.4603, 0.3226, 0.5478]], "relaxed_in": "r²SCAN", "before_relaxation": {"source": "a calculated one from the Alexandria database", "space_group": "Cmce", "cell": {"a": 16.651, "b": 7.343, "c": 7.329}, "sites": [["Y", "4a", 0, 0, 0], ["Y", "16g", 0.1178, 0.1866, 0.3176], ["Co", "8f", 0, 0.1091, 0.6076], ["In", "8d", 0.2286, 0, 0]]}}, "values": {"formation_energy_eV_per_atom": -0.27, "energy_above_hull_meV_per_atom": 124, "cohesive_energy_eV_per_atom": 4.14, "band_gap_eV": 0.0, "states_at_fermi_level_per_eV_per_atom": 0.51, "unenhanced_sommerfeld_coefficient_mJ_per_K2_per_mol_of_atoms": 1.21, "density_g_per_cm3": 5.84, "volume_Å3_per_atom": 25.04, "magnetic_order": "antiferromagnetic", "kind_of_order_is_decided_in_this_method": true, "net_moment_μB_per_formula_unit": 0.0, "dimensions_of_bonding": 3, "is_polar": false, "nearest_neighbours_Å": {"Co–Co": 2.23, "Y–Co": 2.79, "In–In": 3.09}, "neighbours": {"Y1 and Y2": "4 Co at 3.00 to 3.06 Å, 8 Y at 3.28 to 3.49 Å and 2 In at 3.69 to 3.71 Å", "Y3": "3 Co (1 at 2.79, 1 at 2.86 and 1 at 2.94 Å), 3 In (1 at 3.11, 1 at 3.12 and 1 at 3.22 Å) and 2 Y at 3.28 Å", "Y4": "3 Co (1 at 3.04, 1 at 3.05 and 1 at 3.14 Å), 4 In at 3.24 to 3.53 Å and 8 Y at 3.47 to 3.96 Å", "Y5": "3 Co (1 at 2.79, 1 at 2.86 and 1 at 2.95 Å), 3 In (2 at 3.13 and 1 at 3.22 Å) and 8 Y (2 at 3.30 to 3.31 and 6 at 3.71 to 3.98 Å)", "Y6": "3 Co (1 at 3.04, 1 at 3.06 and 1 at 3.09 Å), 4 In at 3.26 to 3.57 Å and 3 Y (1 at 3.47, 1 at 3.49 and 1 at 3.71 Å)", "Co1 and Co2": "1 Co at 2.23 to 2.24 Å and 8 Y at 2.79 to 3.14 Å", "In1 and In2": "1 In at 3.09 to 3.10 Å and 8 Y at 3.11 to 3.71 Å"}, "lowest_mixture_of_other_formulas": [{"formula": "Y8CoIn3", "space_group": "P6_3mc", "share_of_atoms": 0.533, "formation_energy_eV_per_atom": -0.428, "structure_is_from": "the Materials Project"}, {"formula": "Y3Co8", "space_group": "Im-3m", "share_of_atoms": 0.244, "formation_energy_eV_per_atom": -0.14, "structure_is_by_analogy": true}, {"formula": "Y3In2", "space_group": "I4/mcm", "share_of_atoms": 0.222, "formation_energy_eV_per_atom": -0.592, "structure_is_by_analogy": true}], "energy_above_that_mixture_meV_per_atom": 124}, "notes_on_the_results": {"notes": ["The crystal's relaxation began in space group Cmce with 18 atoms in the primitive cell, and didn't keep that symmetry."]}, "run_times": {"relaxation_and_ground_state": ["The learned potential PET-OMat, first guess at the structure, which DFT may not use (18 atoms): 10 s on 4 vCPUs (AMD EPYC).", "r²SCAN single point, 2 runs (18 atoms): 26 s (24 k-points, spin-polarised) and 47 s (90 k-points, light settings) on 4 vCPUs (Intel Xeon).", "r²SCAN single point, 21 runs (spin-polarised): from 16 s (18 atoms, 90 k-points, light settings) to 4.8 min (36 atoms, 72 k-points, light settings) on 16 vCPUs, summing to 37 min.", "r²SCAN relaxation, 3 runs (spin-polarised): from 67 s (18 atoms, 90 k-points, 6 steps) to 6.5 min (36 atoms, 48 k-points, 10 steps) on 16 vCPUs (Intel Xeon), summing to 13 min.", "r²SCAN single point with band energies (36 atoms, 120 k-points, bands at 160 k-points, spin-polarised): 11 min on 16 vCPUs (Intel Xeon).", "Together these used 16 vCPU-hours."]}}